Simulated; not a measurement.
{"material": "amorphous Zr₀.₉Zn₀.₁O₁.₉ on GaN", "family": "amorphous insulators on GaN and silicon carbide", "design": {"channel": "GaN", "host": "Zr", "guest": "Zn", "share": 0.1, "nitrogen": 0}, "what": "one periodic stack of amorphous Zr₀.₉Zn₀.₁O₁.₉ and GaN(0001), with two interfaces", "formula": "Ga120Zn4Zr33H18N120O79", "method": "Quenched from the melt with the learned potential PET-MAD, and partly relaxed in r²SCAN with the channel's inner planes held. The barriers use this stack's line-up, HSE06 edges for the channel, and dielectric-dependent PBE0 edges for the vibrating glass. The channel is two mirrored halves, whose backs are capped with hydrogen and face each other across a gap.", "check_against_measurements": {"summary": "Barriers for holes were compared with 18 photoemission values from three groups, mostly of simple oxides on GaN. A change of insulator within one group's values was 0.63 eV off, against 1.03 eV for predicting no change, but among the metal oxides alone it was hardly better than predicting no change. Barriers for electrons failed the same check (1.6 eV off, no better than no change), and oxynitrides, the interface's own dipole and the other properties are unchecked.", "properties": {"barrier for holes": {"bar": "missed, with an error in a change of 0.63 eV, where 0.5 was allowed and predicting no change gives 1.03", "least_change_taken_as_resolved": "0.65 eV"}}, "failed": {"barrier for electrons": "an error in a change of 1.63 eV, against a bar of 0.50 and 1.60 for predicting no change"}}, "known_limit": "Against 12 measured cases on GaN and SiC, ten of this method's conduction edges were within about 0.8 eV, as often high as low. MgO's was about 3 eV too low, and that of an oxide of Al and Ti 1.5 eV too high. So a change in the barrier for electrons between insulators was no better than predicting none.", "caveats": ["By our own rule, a cell is partly crystallised if its cations' strongest Bragg peak is over half a perfect crystal's. Glassy ones have 0.15 to 0.4 of it, and some lie between.", "The hybrid's gaps of these glasses can miss those of real films by about 2 eV either way. Silica's is 9.9 eV against a measured 8.9 (Afanas'ev and Stesmans, 2000), and MgO's barriers on GaN are 2.3 eV for holes and 0.1 for electrons, against a measured 1.2 and 2.8 (Supardan and colleagues, 2019)."], "against_photoemission": "This very pair wasn't compared. In the check's ZrO₂ on GaN, the insulator's conduction edge over the channel's valence edge is 0.32 eV below one group's measured value, and the barrier for holes is 0.75 eV above one group's measured value. This design may miss by another amount.", "quench_ps": 13.8, "partly_crystallised": false, "strongest_bragg_peak_of_the_cations": 0.212, "barriers_ev": {"electrons": 1.577, "holes": 0.807}, "r2scan_gap_at_one_k_point_ev": 2.394, "largest_force_left_ev_angstrom": 0.052, "structure_from_learned_potential": {"lattice_angstrom": [[9.567, 5.524, 0.0], [-9.567, 5.524, 0.0], [0.0, 0.0, 45.16]], "sites_fractional": [["Ga", 0.0026, 0.5033, 0.6226], ["Ga", 0.1652, 0.8295, 0.622], ["Ga", 0.0003, 0.9997, 0.614], ["Ga", 0.165, 0.3338, 0.6229], ["Ga", 0.3341, 0.6643, 0.6215], ["Ga", 0.3332, 0.1639, 0.6209], ["Ga", 0.499, 0.4983, 0.6213], ["Ga", 0.663, 0.8302, 0.6218], ["Ga", 0.4968, 0.9978, 0.6187], ["Ga", 0.6719, 0.3343, 0.6202], ["Ga", 0.833, 0.6659, 0.6239], ["Ga", 0.833, 0.1695, 0.6227], ["N", 0.1684, 0.6667, 0.6071], ["N", 0.3288, 0.997, 0.6065], ["N", 0.1679, 0.1674, 0.6072], ["N", 0.332, 0.4959, 0.6071], ["N", 0.4994, 0.8313, 0.6063], ["N", 0.5011, 0.3315, 0.6074], ["N", 0.6673, 0.6664, 0.6081], ["N", 0.8322, 0.0005, 0.6081], ["N", 0.6667, 0.1655, 0.6066], ["N", 0.8359, 0.5034, 0.6074], ["N", 0.9995, 0.8319, 0.6073], ["N", 0.9982, 0.3333, 0.6078], ["Ga", 0.167, 0.6663, 0.5641], ["Ga", 0.3323, 0.9993, 0.5636], ["Ga", 0.1687, 0.1689, 0.5632], ["Ga", 0.3332, 0.4995, 0.5641], ["Ga", 0.4993, 0.8323, 0.5635], ["Ga", 0.5005, 0.3335, 0.564], ["Ga", 0.6671, 0.6665, 0.5645], ["Ga", 0.8312, 0.0002, 0.5634], ["Ga", 0.667, 0.1669, 0.5635], ["Ga", 0.8343, 0.5009, 0.5642], ["Ga", 0.9999, 0.831, 0.5634], ["Ga", 0.9998, 0.3338, 0.5645], ["N", 0.0, 0.5, 0.5496], ["N", 0.1667, 0.8333, 0.5496], ["N", 0.0, 0.0, 0.5496], ["N", 0.1667, 0.3333, 0.5496], ["N", 0.3333, 0.6667, 0.5496], ["N", 0.3333, 0.1667, 0.5496], ["N", 0.5, 0.5, 0.5496], ["N", 0.6667, 0.8333, 0.5496], ["N", 0.5, 0.0, 0.5496], ["N", 0.6667, 0.3333, 0.5496], ["N", 0.8333, 0.6667, 0.5496], ["N", 0.8333, 0.1667, 0.5496], ["Ga", 0.0, 0.5, 0.5063], ["Ga", 0.1667, 0.8333, 0.5063], ["Ga", 0.0, 0.0, 0.5063], ["Ga", 0.1667, 0.3333, 0.5063], ["Ga", 0.3333, 0.6667, 0.5063], ["Ga", 0.3333, 0.1667, 0.5063], ["Ga", 0.5, 0.5, 0.5063], ["Ga", 0.6667, 0.8333, 0.5063], ["Ga", 0.5, 0.0, 0.5063], ["Ga", 0.6667, 0.3333, 0.5063], ["Ga", 0.8333, 0.6667, 0.5063], ["Ga", 0.8333, 0.1667, 0.5063], ["N", 0.1667, 0.6667, 0.4921], ["N", 0.3333, 1.0, 0.4921], ["N", 0.1667, 0.1667, 0.4921], ["N", 0.3333, 0.5, 0.4921], ["N", 0.5, 0.8333, 0.4921], ["N", 0.5, 0.3333, 0.4921], ["N", 0.6667, 0.6667, 0.4921], ["N", 0.8333, 1.0, 0.4921], ["N", 0.6667, 0.1667, 0.4921], ["N", 0.8333, 0.5, 0.4921], ["N", 0.0, 0.8333, 0.4921], ["N", 1.0, 0.3333, 0.4921], ["Ga", 0.1667, 0.6667, 0.4488], ["Ga", 0.3333, 1.0, 0.4488], ["Ga", 0.1667, 0.1667, 0.4488], ["Ga", 0.3333, 0.5, 0.4488], ["Ga", 0.5, 0.8333, 0.4488], ["Ga", 0.5, 0.3333, 0.4488], ["Ga", 0.6667, 0.6667, 0.4488], ["Ga", 0.8333, 1.0, 0.4488], ["Ga", 0.6667, 0.1667, 0.4488], ["Ga", 0.8333, 0.5, 0.4488], ["Ga", 0.0, 0.8333, 0.4488], ["Ga", 1.0, 0.3333, 0.4488], ["N", 0.0, 0.5, 0.4346], ["N", 0.1667, 0.8333, 0.4346], ["N", 0.0, 0.0, 0.4346], ["N", 0.1667, 0.3333, 0.4346], ["N", 0.3333, 0.6667, 0.4346], ["N", 0.3333, 0.1667, 0.4346], ["N", 0.5, 0.5, 0.4346], ["N", 0.6667, 0.8333, 0.4346], ["N", 0.5, 0.0, 0.4346], ["N", 0.6667, 0.3333, 0.4346], ["N", 0.8333, 0.6667, 0.4346], ["N", 0.8333, 0.1667, 0.4346], ["Ga", 0.0, 0.5, 0.3913], ["Ga", 0.1667, 0.8333, 0.3913], ["Ga", 0.0, 0.0, 0.3913], ["Ga", 0.1667, 0.3333, 0.3913], ["Ga", 0.3333, 0.6667, 0.3913], ["Ga", 0.3333, 0.1667, 0.3913], ["Ga", 0.5, 0.5, 0.3913], ["Ga", 0.6667, 0.8333, 0.3913], ["Ga", 0.5, 0.0, 0.3913], ["Ga", 0.6667, 0.3333, 0.3913], ["Ga", 0.8333, 0.6667, 0.3913], ["Ga", 0.8333, 0.1667, 0.3913], ["N", 0.1667, 0.6667, 0.3771], ["N", 0.3333, 1.0, 0.3771], ["N", 0.1667, 0.1667, 0.3771], ["N", 0.3333, 0.5, 0.3771], ["N", 0.5, 0.8333, 0.3771], ["N", 0.5, 0.3333, 0.3771], ["N", 0.6667, 0.6667, 0.3771], ["N", 0.8333, 1.0, 0.3771], ["N", 0.6667, 0.1667, 0.3771], ["N", 0.8333, 0.5, 0.3771], ["N", 0.0, 0.8333, 0.3771], ["N", 1.0, 0.3333, 0.3771], ["H", 0.3333, 1.0, 0.3545], ["H", 0.1667, 0.1667, 0.3545], ["H", 0.3333, 0.5, 0.3545], ["H", 0.5, 0.8333, 0.3545], ["H", 0.6667, 0.6667, 0.3545], ["H", 0.6667, 0.1667, 0.3545], ["H", 0.8333, 0.5, 0.3545], ["H", 0.0, 0.8333, 0.3545], ["H", 1.0, 0.3333, 0.3545], ["Ga", 0.003, 0.5018, 0.9987], ["Ga", 0.1702, 0.8324, 0.0019], ["Ga", 0.0046, 0.0059, 0.0021], ["Ga", 0.1721, 0.3367, 0.9992], ["Ga", 0.3411, 0.6711, 0.9998], ["Ga", 0.3352, 0.1696, 0.0039], ["Ga", 0.5028, 0.5003, 0.9986], ["Ga", 0.6735, 0.8357, 0.9993], ["Ga", 0.5024, 0.0033, 0.0007], ["Ga", 0.6692, 0.3353, 0.9996], ["Ga", 0.8367, 0.6664, 0.9988], ["Ga", 0.8361, 0.1694, 0.9994], ["N", 0.1709, 0.6653, 0.0142], ["N", 0.3355, 0.0009, 0.0154], ["N", 0.1687, 0.1712, 0.0157], ["N", 0.3373, 0.5032, 0.0135], ["N", 0.5063, 0.837, 0.0139], ["N", 0.5047, 0.3362, 0.0148], ["N", 0.6704, 0.6671, 0.0129], ["N", 0.8353, 0.0023, 0.0146], ["N", 0.6695, 0.1691, 0.0138], ["N", 0.8379, 0.5025, 0.0138], ["N", 0.0021, 0.8346, 0.0137], ["N", 0.0048, 0.3372, 0.0134], ["Ga", 0.1671, 0.6655, 0.0574], ["Ga", 0.3339, 0.9998, 0.0582], ["Ga", 0.1666, 0.1677, 0.0584], ["Ga", 0.3338, 0.5002, 0.057], ["Ga", 0.5009, 0.8336, 0.0572], ["Ga", 0.5017, 0.3348, 0.0577], ["Ga", 0.6671, 0.6665, 0.0567], ["Ga", 0.8329, 0.0003, 0.0575], ["Ga", 0.6674, 0.1673, 0.0572], ["Ga", 0.8343, 0.5006, 0.0571], ["Ga", 0.9998, 0.833, 0.0574], ["Ga", 0.001, 0.3342, 0.0568], ["N", 0.0, 0.5, 0.0717], ["N", 0.1667, 0.8333, 0.0717], ["N", 0.0, 0.0, 0.0717], ["N", 0.1667, 0.3333, 0.0717], ["N", 0.3333, 0.6667, 0.0717], ["N", 0.3333, 0.1667, 0.0717], ["N", 0.5, 0.5, 0.0717], ["N", 0.6667, 0.8333, 0.0717], ["N", 0.5, 0.0, 0.0717], ["N", 0.6667, 0.3333, 0.0717], ["N", 0.8333, 0.6667, 0.0717], ["N", 0.8333, 0.1667, 0.0717], ["Ga", 0.0, 0.5, 0.115], ["Ga", 0.1667, 0.8333, 0.115], ["Ga", 0.0, 0.0, 0.115], ["Ga", 0.1667, 0.3333, 0.115], ["Ga", 0.3333, 0.6667, 0.115], ["Ga", 0.3333, 0.1667, 0.115], ["Ga", 0.5, 0.5, 0.115], ["Ga", 0.6667, 0.8333, 0.115], ["Ga", 0.5, 0.0, 0.115], ["Ga", 0.6667, 0.3333, 0.115], ["Ga", 0.8333, 0.6667, 0.115], ["Ga", 0.8333, 0.1667, 0.115], ["N", 0.1667, 0.6667, 0.1292], ["N", 0.3333, 1.0, 0.1292], ["N", 0.1667, 0.1667, 0.1292], ["N", 0.3333, 0.5, 0.1292], ["N", 0.5, 0.8333, 0.1292], ["N", 0.5, 0.3333, 0.1292], ["N", 0.6667, 0.6667, 0.1292], ["N", 0.8333, 1.0, 0.1292], ["N", 0.6667, 0.1667, 0.1292], ["N", 0.8333, 0.5, 0.1292], ["N", 0.0, 0.8333, 0.1292], ["N", 1.0, 0.3333, 0.1292], ["Ga", 0.1667, 0.6667, 0.1725], ["Ga", 0.3333, 1.0, 0.1725], ["Ga", 0.1667, 0.1667, 0.1725], ["Ga", 0.3333, 0.5, 0.1725], ["Ga", 0.5, 0.8333, 0.1725], ["Ga", 0.5, 0.3333, 0.1725], ["Ga", 0.6667, 0.6667, 0.1725], ["Ga", 0.8333, 1.0, 0.1725], ["Ga", 0.6667, 0.1667, 0.1725], ["Ga", 0.8333, 0.5, 0.1725], ["Ga", 0.0, 0.8333, 0.1725], ["Ga", 1.0, 0.3333, 0.1725], ["N", 0.0, 0.5, 0.1867], ["N", 0.1667, 0.8333, 0.1867], ["N", 0.0, 0.0, 0.1867], ["N", 0.1667, 0.3333, 0.1867], ["N", 0.3333, 0.6667, 0.1867], ["N", 0.3333, 0.1667, 0.1867], ["N", 0.5, 0.5, 0.1867], ["N", 0.6667, 0.8333, 0.1867], ["N", 0.5, 0.0, 0.1867], ["N", 0.6667, 0.3333, 0.1867], ["N", 0.8333, 0.6667, 0.1867], ["N", 0.8333, 0.1667, 0.1867], ["Ga", 0.0, 0.5, 0.23], ["Ga", 0.1667, 0.8333, 0.23], ["Ga", 0.0, 0.0, 0.23], ["Ga", 0.1667, 0.3333, 0.23], ["Ga", 0.3333, 0.6667, 0.23], ["Ga", 0.3333, 0.1667, 0.23], ["Ga", 0.5, 0.5, 0.23], ["Ga", 0.6667, 0.8333, 0.23], ["Ga", 0.5, 0.0, 0.23], ["Ga", 0.6667, 0.3333, 0.23], ["Ga", 0.8333, 0.6667, 0.23], ["Ga", 0.8333, 0.1667, 0.23], ["N", 0.1667, 0.6667, 0.2442], ["N", 0.3333, 1.0, 0.2442], ["N", 0.1667, 0.1667, 0.2442], ["N", 0.3333, 0.5, 0.2442], ["N", 0.5, 0.8333, 0.2442], ["N", 0.5, 0.3333, 0.2442], ["N", 0.6667, 0.6667, 0.2442], ["N", 0.8333, 1.0, 0.2442], ["N", 0.6667, 0.1667, 0.2442], ["N", 0.8333, 0.5, 0.2442], ["N", 0.0, 0.8333, 0.2442], ["N", 1.0, 0.3333, 0.2442], ["H", 0.3333, 1.0, 0.2668], ["H", 0.1667, 0.1667, 0.2668], ["H", 0.3333, 0.5, 0.2668], ["H", 0.5, 0.8333, 0.2668], ["H", 0.6667, 0.6667, 0.2668], ["H", 0.6667, 0.1667, 0.2668], ["H", 0.8333, 0.5, 0.2668], ["H", 0.0, 0.8333, 0.2668], ["H", 1.0, 0.3333, 0.2668], ["Zr", 0.1175, 0.3086, 0.7044], ["Zr", 0.4521, 0.4985, 0.7486], ["O", 0.4968, 0.7642, 0.894], ["O", 0.8978, 0.9973, 0.7689], ["Zr", 0.1521, 0.4427, 0.8065], ["O", 0.5641, 0.6732, 0.7208], ["Zr", 0.7341, 0.322, 0.8097], ["Zr", 0.313, 0.256, 0.8018], ["Zr", 0.7076, 0.8336, 0.7459], ["O", 0.4268, 0.0024, 0.7561], ["O", 0.3416, 0.8611, 0.9129], ["O", 0.2354, 0.1029, 0.7741], ["O", 0.8049, 0.161, 0.6638], ["O", 0.3928, 0.5889, 0.8283], ["O", 0.6864, 0.3578, 0.9594], ["O", 0.4192, 0.1859, 0.9101], ["Zr", 0.2392, 0.8038, 0.7495], ["O", 0.1315, 0.5807, 0.7732], ["O", 0.7882, 0.8936, 0.8212], ["O", 0.8603, 0.1813, 0.9595], ["O", 0.6339, 0.0248, 0.9035], ["O", 0.6465, 0.8375, 0.6624], ["O", 0.3466, 0.1603, 0.6621], ["O", 0.1194, 0.5797, 0.835], ["O", 0.9551, 0.3375, 0.7177], ["O", 0.8809, 0.5173, 0.7917], ["Zr", 0.0464, 0.4748, 0.8751], ["O", 0.8673, 0.3462, 0.8469], ["Zr", 0.061, 0.984, 0.7486], ["O", 0.576, 0.1526, 0.8642], ["O", 0.1165, 0.9213, 0.9168], ["O", 0.4993, 0.4856, 0.6623], ["O", 0.9607, 0.3163, 0.7877], ["Zr", 0.9345, 0.4597, 0.7491], ["Zr", 0.5825, 0.7404, 0.8137], ["O", 0.647, 0.4104, 0.8372], ["Zr", 0.085, 0.8321, 0.8748], ["O", 0.1009, 0.214, 0.8155], ["Zr", 0.3275, 0.9779, 0.6885], ["O", 0.8632, 0.7555, 0.8925], ["O", 0.1894, 0.8281, 0.9614], ["Zn", 0.7564, 0.5875, 0.8595], ["O", 0.6965, 0.979, 0.7231], ["Zn", 0.8534, 0.3643, 0.683], ["O", 0.9533, 0.7052, 0.8416], ["O", 0.6401, 0.6869, 0.8558], ["O", 0.3591, 0.695, 0.9579], ["Zn", 0.4729, 0.63, 0.6831], ["O", 0.6791, 0.8402, 0.958], ["O", 0.4981, 0.1547, 0.7077], ["Zr", 0.8068, 0.4844, 0.9302], ["Zn", 0.1896, 0.6558, 0.6828], ["Zr", 0.0599, 0.6871, 0.8061], ["O", 0.425, 0.4301, 0.8921], ["Zr", 0.8842, 0.1045, 0.8044], ["O", 0.3327, 0.6449, 0.6616], ["Zr", 0.1855, 0.6665, 0.9344], ["O", 0.1672, 0.916, 0.7195], ["O", 0.288, 0.4161, 0.781], ["O", 0.0122, 0.5268, 0.9571], ["O", 0.0677, 0.8059, 0.7703], ["O", 0.1804, 0.4059, 0.8544], ["Zr", 0.8209, 0.888, 0.8659], ["O", 0.7129, 0.1225, 0.809], ["Zr", 0.539, 0.8639, 0.9352], ["Zr", 0.4914, 0.9769, 0.7971], ["O", 0.8479, 0.672, 0.9565], ["Zr", 0.4583, 0.9342, 0.8729], ["O", 0.6848, 0.3436, 0.6616], ["O", 0.6081, 0.6544, 0.7764], ["O", 0.0101, 0.5156, 0.663], ["O", 0.4805, 0.474, 0.9588], ["O", 0.8559, 0.3664, 0.9044], ["Zr", 0.5101, 0.302, 0.8714], ["O", 0.489, 0.9986, 0.9593], ["O", 0.5126, 0.1741, 0.8009], ["O", 0.6779, 0.4598, 0.8961], ["O", 0.0341, 0.9799, 0.8593], ["O", 0.174, 0.1978, 0.9071], ["O", 0.3245, 0.2393, 0.8473], ["O", 0.8783, 0.8146, 0.7271], ["O", 0.3549, 0.8338, 0.7097], ["Zr", 0.001, 0.179, 0.9344], ["O", 0.4841, 0.9904, 0.6595], ["Zr", 0.3528, 0.3226, 0.9332], ["O", 0.1017, 0.1389, 0.7211], ["Zr", 0.3222, 0.0116, 0.9372], ["O", 0.8791, 0.1008, 0.8542], ["O", 0.2745, 0.9091, 0.8582], ["Zr", 0.9442, 0.7035, 0.7015], ["O", 0.9983, 0.2702, 0.8937], ["O", 0.1798, 0.3205, 0.9579], ["O", 0.323, 0.1615, 0.9632], ["O", 0.2867, 0.8193, 0.796], ["O", 0.0872, 0.6433, 0.721], ["Zr", 0.9176, 0.8545, 0.9327], ["Zr", 0.3958, 0.5746, 0.873], ["O", 0.1383, 0.3004, 0.662], ["Zr", 0.111, 0.1977, 0.8652], ["O", 0.5016, 0.3762, 0.7234], ["Zr", 0.645, 0.993, 0.683], ["O", 0.5864, 0.8727, 0.7792], ["O", 0.003, 0.0181, 0.9611], ["O", 0.7171, 0.3016, 0.7611], ["O", 0.0447, 0.6428, 0.8986], ["O", 0.4855, 0.3658, 0.7773], ["O", 0.2941, 0.4637, 0.7194], ["O", 0.2296, 0.56, 0.901], ["O", 0.515, 0.8755, 0.8366], ["Zr", 0.78, 0.1928, 0.8792], ["O", 0.165, 0.8255, 0.663], ["Zr", 0.5159, 0.2198, 0.7527], ["Zr", 0.5157, 0.3256, 0.6818], ["O", 0.8708, 0.9866, 0.9089], ["O", 0.8263, 0.5105, 0.7176], ["O", 0.8549, 0.6909, 0.6637]]}, "structure_after_r2scan": {"lattice_angstrom": [[9.567, 5.524, 0.0], [-9.567, 5.524, 0.0], [0.0, 0.0, 45.16]], "sites_fractional": [["Ga", 0.0032, 0.5023, 0.6229], ["Ga", 0.1662, 0.8299, 0.6217], ["Ga", 0.0006, 0.9995, 0.6146], ["Ga", 0.165, 0.3328, 0.6226], ["Ga", 0.3332, 0.6636, 0.6217], ["Ga", 0.3331, 0.1631, 0.6211], ["Ga", 0.4988, 0.4974, 0.6215], ["Ga", 0.6633, 0.8293, 0.6216], ["Ga", 0.4962, 0.9967, 0.6199], ["Ga", 0.6709, 0.3332, 0.6205], ["Ga", 0.8335, 0.6655, 0.6238], ["Ga", 0.8346, 0.1699, 0.6226], ["N", 0.1679, 0.666, 0.607], ["N", 0.3305, 0.9973, 0.6065], ["N", 0.1683, 0.1665, 0.607], ["N", 0.3322, 0.4958, 0.6071], ["N", 0.4992, 0.8311, 0.6065], ["N", 0.5008, 0.331, 0.6073], ["N", 0.6673, 0.6653, 0.608], ["N", 0.8325, 0.0, 0.608], ["N", 0.6663, 0.1643, 0.6069], ["N", 0.836, 0.5021, 0.6076], ["N", 0.9996, 0.8316, 0.6072], ["N", 0.999, 0.3333, 0.6075], ["Ga", 0.1669, 0.6661, 0.5642], ["Ga", 0.3329, 0.9995, 0.5637], ["Ga", 0.1687, 0.1687, 0.5633], ["Ga", 0.3332, 0.4996, 0.5642], ["Ga", 0.4992, 0.8325, 0.5638], ["Ga", 0.5005, 0.3334, 0.5641], ["Ga", 0.667, 0.6662, 0.5645], ["Ga", 0.8314, 0.0003, 0.5636], ["Ga", 0.6666, 0.1665, 0.5639], ["Ga", 0.8344, 0.5007, 0.5644], ["Ga", 0.9999, 0.8311, 0.5635], ["Ga", 0.9999, 0.3339, 0.5645], ["N", 0.0, 0.5, 0.5496], ["N", 0.1667, 0.8333, 0.5496], ["N", 0.0, 0.0, 0.5496], ["N", 0.1667, 0.3333, 0.5496], ["N", 0.3333, 0.6667, 0.5496], ["N", 0.3333, 0.1667, 0.5496], ["N", 0.5, 0.5, 0.5496], ["N", 0.6667, 0.8333, 0.5496], ["N", 0.5, 0.0, 0.5496], ["N", 0.6667, 0.3333, 0.5496], ["N", 0.8333, 0.6667, 0.5496], ["N", 0.8333, 0.1667, 0.5496], ["Ga", 0.0, 0.5, 0.5063], ["Ga", 0.1667, 0.8333, 0.5063], ["Ga", 0.0, 0.0, 0.5063], ["Ga", 0.1667, 0.3333, 0.5063], ["Ga", 0.3333, 0.6667, 0.5063], ["Ga", 0.3333, 0.1667, 0.5063], ["Ga", 0.5, 0.5, 0.5063], ["Ga", 0.6667, 0.8333, 0.5063], ["Ga", 0.5, 0.0, 0.5063], ["Ga", 0.6667, 0.3333, 0.5063], ["Ga", 0.8333, 0.6667, 0.5063], ["Ga", 0.8333, 0.1667, 0.5063], ["N", 0.1667, 0.6667, 0.4921], ["N", 0.3333, 1.0, 0.4921], ["N", 0.1667, 0.1667, 0.4921], ["N", 0.3333, 0.5, 0.4921], ["N", 0.5, 0.8333, 0.4921], ["N", 0.5, 0.3333, 0.4921], ["N", 0.6667, 0.6667, 0.4921], ["N", 0.8333, 1.0, 0.4921], ["N", 0.6667, 0.1667, 0.4921], ["N", 0.8333, 0.5, 0.4921], ["N", 0.0, 0.8333, 0.4921], ["N", 1.0, 0.3333, 0.4921], ["Ga", 0.1667, 0.6667, 0.4488], ["Ga", 0.3333, 1.0, 0.4488], ["Ga", 0.1667, 0.1667, 0.4488], ["Ga", 0.3333, 0.5, 0.4488], ["Ga", 0.5, 0.8333, 0.4488], ["Ga", 0.5, 0.3333, 0.4488], ["Ga", 0.6667, 0.6667, 0.4488], ["Ga", 0.8333, 1.0, 0.4488], ["Ga", 0.6667, 0.1667, 0.4488], ["Ga", 0.8333, 0.5, 0.4488], ["Ga", 0.0, 0.8333, 0.4488], ["Ga", 1.0, 0.3333, 0.4488], ["N", 0.0, 0.5, 0.4346], ["N", 0.1667, 0.8333, 0.4346], ["N", 0.0, 0.0, 0.4346], ["N", 0.1667, 0.3333, 0.4346], ["N", 0.3333, 0.6667, 0.4346], ["N", 0.3333, 0.1667, 0.4346], ["N", 0.5, 0.5, 0.4346], ["N", 0.6667, 0.8333, 0.4346], ["N", 0.5, 0.0, 0.4346], ["N", 0.6667, 0.3333, 0.4346], ["N", 0.8333, 0.6667, 0.4346], ["N", 0.8333, 0.1667, 0.4346], ["Ga", 0.0, 0.5, 0.3913], ["Ga", 0.1667, 0.8333, 0.3913], ["Ga", 0.0, 0.0, 0.3913], ["Ga", 0.1667, 0.3333, 0.3913], ["Ga", 0.3333, 0.6667, 0.3913], ["Ga", 0.3333, 0.1667, 0.3913], ["Ga", 0.5, 0.5, 0.3913], ["Ga", 0.6667, 0.8333, 0.3913], ["Ga", 0.5, 0.0, 0.3913], ["Ga", 0.6667, 0.3333, 0.3913], ["Ga", 0.8333, 0.6667, 0.3913], ["Ga", 0.8333, 0.1667, 0.3913], ["N", 0.1667, 0.6667, 0.3771], ["N", 0.3333, 1.0, 0.3771], ["N", 0.1667, 0.1667, 0.3771], ["N", 0.3333, 0.5, 0.3771], ["N", 0.5, 0.8333, 0.3771], ["N", 0.5, 0.3333, 0.3771], ["N", 0.6667, 0.6667, 0.3771], ["N", 0.8333, 1.0, 0.3771], ["N", 0.6667, 0.1667, 0.3771], ["N", 0.8333, 0.5, 0.3771], ["N", 0.0, 0.8333, 0.3771], ["N", 1.0, 0.3333, 0.3771], ["H", 0.3333, 1.0, 0.3545], ["H", 0.1667, 0.1667, 0.3545], ["H", 0.3333, 0.5, 0.3545], ["H", 0.5, 0.8333, 0.3545], ["H", 0.6667, 0.6667, 0.3545], ["H", 0.6667, 0.1667, 0.3545], ["H", 0.8333, 0.5, 0.3545], ["H", 0.0, 0.8333, 0.3545], ["H", 1.0, 0.3333, 0.3545], ["Ga", 0.999, 0.5008, 0.9988], ["Ga", 0.1662, 0.8315, 0.0021], ["Ga", 0.0007, 0.0054, 0.0018], ["Ga", 0.1678, 0.3358, 0.9993], ["Ga", 0.3368, 0.67, 0.9994], ["Ga", 0.332, 0.1692, 0.0037], ["Ga", 0.4988, 0.4989, 0.9984], ["Ga", 0.6695, 0.8348, 0.9989], ["Ga", 0.4985, 0.0031, 0.0001], ["Ga", 0.6662, 0.3348, 0.9994], ["Ga", 0.8327, 0.6654, 0.999], ["Ga", 0.8324, 0.1687, 0.9997], ["N", 0.1678, 0.6647, 0.0143], ["N", 0.3323, 0.0006, 0.0153], ["N", 0.1654, 0.1706, 0.0156], ["N", 0.334, 0.5026, 0.0134], ["N", 0.5029, 0.8366, 0.0134], ["N", 0.5015, 0.3355, 0.0147], ["N", 0.6664, 0.6663, 0.0129], ["N", 0.8314, 0.0011, 0.0146], ["N", 0.6658, 0.1685, 0.0138], ["N", 0.8345, 0.5019, 0.0139], ["N", 0.9985, 0.8343, 0.0137], ["N", 0.0012, 0.3364, 0.0135], ["Ga", 0.1668, 0.6654, 0.0574], ["Ga", 0.3337, 0.9999, 0.0581], ["Ga", 0.1661, 0.1676, 0.0582], ["Ga", 0.3334, 0.5002, 0.0568], ["Ga", 0.5006, 0.8337, 0.057], ["Ga", 0.5013, 0.3346, 0.0576], ["Ga", 0.6665, 0.6665, 0.0566], ["Ga", 0.8323, 0.0001, 0.0574], ["Ga", 0.6667, 0.1671, 0.0571], ["Ga", 0.8338, 0.5004, 0.0571], ["Ga", 0.9992, 0.8331, 0.0573], ["Ga", 0.0005, 0.3341, 0.0569], ["N", 0.0, 0.5, 0.0717], ["N", 0.1667, 0.8333, 0.0717], ["N", 0.0, 0.0, 0.0717], ["N", 0.1667, 0.3333, 0.0717], ["N", 0.3333, 0.6667, 0.0717], ["N", 0.3333, 0.1667, 0.0717], ["N", 0.5, 0.5, 0.0717], ["N", 0.6667, 0.8333, 0.0717], ["N", 0.5, 0.0, 0.0717], ["N", 0.6667, 0.3333, 0.0717], ["N", 0.8333, 0.6667, 0.0717], ["N", 0.8333, 0.1667, 0.0717], ["Ga", 0.0, 0.5, 0.115], ["Ga", 0.1667, 0.8333, 0.115], ["Ga", 0.0, 0.0, 0.115], ["Ga", 0.1667, 0.3333, 0.115], ["Ga", 0.3333, 0.6667, 0.115], ["Ga", 0.3333, 0.1667, 0.115], ["Ga", 0.5, 0.5, 0.115], ["Ga", 0.6667, 0.8333, 0.115], ["Ga", 0.5, 0.0, 0.115], ["Ga", 0.6667, 0.3333, 0.115], ["Ga", 0.8333, 0.6667, 0.115], ["Ga", 0.8333, 0.1667, 0.115], ["N", 0.1667, 0.6667, 0.1292], ["N", 0.3333, 1.0, 0.1292], ["N", 0.1667, 0.1667, 0.1292], ["N", 0.3333, 0.5, 0.1292], ["N", 0.5, 0.8333, 0.1292], ["N", 0.5, 0.3333, 0.1292], ["N", 0.6667, 0.6667, 0.1292], ["N", 0.8333, 1.0, 0.1292], ["N", 0.6667, 0.1667, 0.1292], ["N", 0.8333, 0.5, 0.1292], ["N", 0.0, 0.8333, 0.1292], ["N", 1.0, 0.3333, 0.1292], ["Ga", 0.1667, 0.6667, 0.1725], ["Ga", 0.3333, 1.0, 0.1725], ["Ga", 0.1667, 0.1667, 0.1725], ["Ga", 0.3333, 0.5, 0.1725], ["Ga", 0.5, 0.8333, 0.1725], ["Ga", 0.5, 0.3333, 0.1725], ["Ga", 0.6667, 0.6667, 0.1725], ["Ga", 0.8333, 1.0, 0.1725], ["Ga", 0.6667, 0.1667, 0.1725], ["Ga", 0.8333, 0.5, 0.1725], ["Ga", 0.0, 0.8333, 0.1725], ["Ga", 1.0, 0.3333, 0.1725], ["N", 0.0, 0.5, 0.1867], ["N", 0.1667, 0.8333, 0.1867], ["N", 0.0, 0.0, 0.1867], ["N", 0.1667, 0.3333, 0.1867], ["N", 0.3333, 0.6667, 0.1867], ["N", 0.3333, 0.1667, 0.1867], ["N", 0.5, 0.5, 0.1867], ["N", 0.6667, 0.8333, 0.1867], ["N", 0.5, 0.0, 0.1867], ["N", 0.6667, 0.3333, 0.1867], ["N", 0.8333, 0.6667, 0.1867], ["N", 0.8333, 0.1667, 0.1867], ["Ga", 0.0, 0.5, 0.23], ["Ga", 0.1667, 0.8333, 0.23], ["Ga", 0.0, 0.0, 0.23], ["Ga", 0.1667, 0.3333, 0.23], ["Ga", 0.3333, 0.6667, 0.23], ["Ga", 0.3333, 0.1667, 0.23], ["Ga", 0.5, 0.5, 0.23], ["Ga", 0.6667, 0.8333, 0.23], ["Ga", 0.5, 0.0, 0.23], ["Ga", 0.6667, 0.3333, 0.23], ["Ga", 0.8333, 0.6667, 0.23], ["Ga", 0.8333, 0.1667, 0.23], ["N", 0.1667, 0.6667, 0.2442], ["N", 0.3333, 1.0, 0.2442], ["N", 0.1667, 0.1667, 0.2442], ["N", 0.3333, 0.5, 0.2442], ["N", 0.5, 0.8333, 0.2442], ["N", 0.5, 0.3333, 0.2442], ["N", 0.6667, 0.6667, 0.2442], ["N", 0.8333, 1.0, 0.2442], ["N", 0.6667, 0.1667, 0.2442], ["N", 0.8333, 0.5, 0.2442], ["N", 0.0, 0.8333, 0.2442], ["N", 1.0, 0.3333, 0.2442], ["H", 0.3333, 1.0, 0.2668], ["H", 0.1667, 0.1667, 0.2668], ["H", 0.3333, 0.5, 0.2668], ["H", 0.5, 0.8333, 0.2668], ["H", 0.6667, 0.6667, 0.2668], ["H", 0.6667, 0.1667, 0.2668], ["H", 0.8333, 0.5, 0.2668], ["H", 0.0, 0.8333, 0.2668], ["H", 1.0, 0.3333, 0.2668], ["Zr", 0.1015, 0.3029, 0.7033], ["Zr", 0.435, 0.4931, 0.7489], ["O", 0.4806, 0.7614, 0.8941], ["O", 0.8833, 0.9922, 0.7692], ["Zr", 0.1368, 0.4402, 0.8069], ["O", 0.5493, 0.6681, 0.7213], ["Zr", 0.7145, 0.3182, 0.8102], ["Zr", 0.2955, 0.2512, 0.8019], ["Zr", 0.6924, 0.8278, 0.7468], ["O", 0.4076, 0.9961, 0.7559], ["O", 0.3278, 0.8578, 0.9133], ["O", 0.2257, 0.1051, 0.7722], ["O", 0.8106, 0.1624, 0.6635], ["O", 0.3734, 0.586, 0.8283], ["O", 0.6794, 0.3557, 0.9593], ["O", 0.4006, 0.1795, 0.9098], ["Zr", 0.219, 0.7966, 0.7506], ["O", 0.1141, 0.5775, 0.774], ["O", 0.7701, 0.889, 0.8214], ["O", 0.8486, 0.1786, 0.9597], ["O", 0.6167, 0.0214, 0.9033], ["O", 0.6485, 0.8366, 0.6621], ["O", 0.3448, 0.1575, 0.6621], ["O", 0.1001, 0.5751, 0.8354], ["O", 0.9423, 0.3338, 0.7182], ["O", 0.8648, 0.513, 0.7924], ["Zr", 0.0281, 0.4703, 0.8753], ["O", 0.8493, 0.3409, 0.8467], ["Zr", 0.046, 0.9805, 0.7484], ["O", 0.5577, 0.1475, 0.8636], ["O", 0.0949, 0.9143, 0.9178], ["O", 0.496, 0.4828, 0.6623], ["O", 0.9471, 0.3123, 0.7871], ["Zr", 0.9171, 0.4502, 0.7503], ["Zr", 0.564, 0.7367, 0.814], ["O", 0.6268, 0.4057, 0.8374], ["Zr", 0.064, 0.8269, 0.8762], ["O", 0.0845, 0.2082, 0.8155], ["Zr", 0.3212, 0.9724, 0.69], ["O", 0.8416, 0.7517, 0.8933], ["O", 0.1787, 0.8239, 0.9617], ["Zn", 0.7361, 0.5831, 0.86], ["O", 0.6862, 0.9737, 0.7229], ["Zn", 0.8472, 0.3749, 0.6843], ["O", 0.9331, 0.6994, 0.8427], ["O", 0.6199, 0.6823, 0.856], ["O", 0.3491, 0.6917, 0.9577], ["Zn", 0.4656, 0.6252, 0.6832], ["O", 0.673, 0.8368, 0.9572], ["O", 0.4885, 0.1523, 0.7084], ["Zr", 0.7943, 0.4839, 0.9298], ["Zn", 0.1855, 0.6559, 0.6838], ["Zr", 0.0418, 0.6843, 0.8072], ["O", 0.4081, 0.4269, 0.8922], ["Zr", 0.8675, 0.1007, 0.8044], ["O", 0.3298, 0.6461, 0.6617], ["Zr", 0.173, 0.6625, 0.9345], ["O", 0.1513, 0.911, 0.7192], ["O", 0.2715, 0.4126, 0.7813], ["O", 0.004, 0.5228, 0.9575], ["O", 0.0508, 0.8044, 0.7711], ["O", 0.1618, 0.4012, 0.8543], ["Zr", 0.8016, 0.885, 0.8661], ["O", 0.696, 0.1196, 0.8084], ["Zr", 0.5279, 0.8626, 0.9349], ["Zr", 0.4751, 0.9729, 0.7966], ["O", 0.836, 0.6689, 0.9568], ["Zr", 0.44, 0.9308, 0.8727], ["O", 0.6779, 0.3393, 0.6617], ["O", 0.59, 0.65, 0.7768], ["O", 0.0113, 0.5116, 0.6633], ["O", 0.4724, 0.4693, 0.9588], ["O", 0.8406, 0.3629, 0.9041], ["Zr", 0.492, 0.2966, 0.8717], ["O", 0.4775, 0.9949, 0.9591], ["O", 0.4924, 0.1688, 0.8008], ["O", 0.6601, 0.4541, 0.8966], ["O", 0.0147, 0.9749, 0.86], ["O", 0.1589, 0.194, 0.9072], ["O", 0.3067, 0.235, 0.8475], ["O", 0.8617, 0.8084, 0.7277], ["O", 0.3326, 0.8188, 0.7108], ["Zr", 0.989, 0.1781, 0.9343], ["O", 0.4847, 0.9882, 0.6609], ["Zr", 0.3397, 0.3197, 0.9334], ["O", 0.0804, 0.1311, 0.7199], ["Zr", 0.3025, 0.0053, 0.937], ["O", 0.861, 0.0969, 0.8539], ["O", 0.252, 0.8996, 0.859], ["Zr", 0.9278, 0.6972, 0.7029], ["O", 0.9817, 0.2658, 0.8936], ["O", 0.1693, 0.3194, 0.9579], ["O", 0.312, 0.1582, 0.9632], ["O", 0.2693, 0.8152, 0.7964], ["O", 0.0663, 0.6365, 0.7221], ["Zr", 0.8894, 0.8495, 0.9337], ["Zr", 0.379, 0.5714, 0.873], ["O", 0.1364, 0.296, 0.6615], ["Zr", 0.0956, 0.1935, 0.8653], ["O", 0.4829, 0.369, 0.7238], ["Zr", 0.6517, 0.9953, 0.6822], ["O", 0.5701, 0.8686, 0.7791], ["O", 0.9912, 0.0163, 0.9609], ["O", 0.699, 0.2991, 0.7616], ["O", 0.0257, 0.6368, 0.8998], ["O", 0.4699, 0.364, 0.7779], ["O", 0.277, 0.4552, 0.7192], ["O", 0.2137, 0.557, 0.9007], ["O", 0.4965, 0.8726, 0.8365], ["Zr", 0.7634, 0.1884, 0.8792], ["O", 0.1693, 0.8289, 0.6622], ["Zr", 0.496, 0.2154, 0.7533], ["Zr", 0.5096, 0.3224, 0.6826], ["O", 0.8526, 0.9862, 0.909], ["O", 0.8065, 0.499, 0.7164], ["O", 0.8532, 0.6879, 0.6635]]}, "definitions": "The barrier for holes is the channel's valence edge less the insulator's, and that for electrons is the insulator's conduction edge less the channel's. By our own rule, the glass's valence edge passes over one filled level for every 20 anions, which in oxides usually puts it 0.2 to 0.7 eV under the highest, and with nitrogen can put it further. Its conduction edge passes over up to as many empty levels that are spread over fewer than ten atoms.", "run_times": ["r²SCAN and HSE06 on the channel's crystal (4 atoms): 11 s on 16 vCPUs (Intel Xeon).", "melt, quench and vibrations of the glass with PET-MAD, 6 runs (104 atoms): 1,054 to 2,416 s each on 4 vCPUs (AMD EPYC, Intel Xeon).", "r²SCAN relaxation of the glass in the DFT code, 6 runs (104 atoms): 164 to 324 s each on 16 vCPUs (AMD EPYC, Intel Xeon).", "levels of the glass in the DFT code, once with HSE06 and twice with dielectric-dependent PBE0, 6 runs (104 atoms): 260 to 695 s each on 16 vCPUs (AMD EPYC, Intel Xeon).", "melt and quench of the insulator on the channel with PET-MAD, 10 runs (284 atoms): 1,395 to 2,410 s each on 16 vCPUs (AMD EPYC).", "r²SCAN relaxation of the stack in the DFT code, 10 runs (374 atoms): 320 to 895 s each on 16 vCPUs (AMD EPYC, Intel Xeon)."]}